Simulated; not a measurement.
{"formula": "Cu2HgSiTe2S2", "space_group": "C2", "property": "point defect", "of": {"defect": "interstitial H"}, "method": {"name": "r²SCAN supercell at one k-point, searched from several starting structures in PBEsol, corrected for its size, and set against HSE06's band edges", "program": "VASP 6.6.1, with our DFT code for the band edges and the permittivity, and pydefect 0.10.1 for the correction", "known_error": "Hydrogen's levels were 0.07 eV from measured ones on average in eight semiconductors; formation energies were 0.5 eV off for Schottky and Frenkel pairs, nearly all in halides, and a like calculation of neutral oxygen vacancies was 0.8 eV off."}, "notes": ["H₂ is taken as no richer than at 1000 K and 1 bar, and all else is at 0 K. Steam and hydrogen's other gaseous compounds are counted only as solids at 0 K, so in a crystal that hydrogen reduces easily the true formation energy is higher.", "Only its likeliest places were calculated, so a lower one may have been missed. Only the nearest neighbours are listed, so longer bonds may be left out.", "The remaining notes are on the crystal's structure and ground state.", "r²SCAN puts Cu's and Ag's filled d levels too high, so such a compound's gap is typically 0.6 to 1.1 eV too narrow, and can close."], "caution": "Some of these results are doubtful; see the notes after them.", "values": {"host_band_gap_eV": 1.01, "stable_charges": [1, -1], "transition_levels": [{"charges": "+1/-1", "above_valence_band_eV": 0.85, "below_conduction_band_eV": 0.16}], "formation_energy_with_fermi_level_at_valence_band_top_eV": {"+1": 1.07, "-1": 2.78}, "formation_energy_with_fermi_level_in_mid_gap_eV": 1.57, "growth_for_these_energies": {"favours_the_defect": "most", "chemical_potentials_from_elements_at_0_K_eV": {"H": -0.71}, "in_equilibrium_with": ["H₂ gas at 1000 K and 1 bar"]}}, "structure": {"cell": {"a": 12.314, "b": 5.816, "c": 5.8, "beta": 116.01}, "sites": [["Cu", "4c", 0.2499, 0, 0.3033], ["Hg", "2a", 0, 0.5007, 0], ["Si", "2b", 0, 0.0482, 0.5], ["Te", "4c", 0.1412, 0.7927, 0.861], ["S", "4c", 0.1261, 0.2376, 0.4032]], "relaxed_in": "r²SCAN", "starting_structure": "a calculated one from the Open Quantum Materials Database"}, "ground_state": {"method": "r²SCAN", "program": "our DFT code", "energy_above_hull_meV_per_atom": 76, "magnetic_order": "none"}, "notes_on_the_results": {"notes": ["Charges from +1 to −1 were calculated, in a supercell of 48 atoms whose images lie 10.8 Å apart. There, at one mean-value k-point, away from Γ, VASP relaxed twelve defect structures with PBEsol, and then, with r²SCAN, the best at each charge that the defect held. A relaxation stops, often at its first step in the second functional, once it is predicted to gain under 4 meV more in the first or 8 meV in the second, and that gain is counted. One that runs out of steps may have up to 50 meV left. The size correction (after Kumagai and Oba) uses a static permittivity of 12.1 to 15.4 by axis, from our DFT code's perturbation theory with r²SCAN. That functional gives this crystal a direct gap of only 0.39 eV, so the permittivity is a rough one, from a coarse k-mesh that avoids the points of high symmetry.", "Aligned by the mean electrostatic potential, HSE06's valence-band top lies 0.51 eV below r²SCAN's, and its conduction-band bottom 0.12 eV above r²SCAN's, whose gap is 0.39 eV with the supercell's settings. These values leave out spin–orbit coupling, which narrows the ground state's gap by 0.04 eV. Unless it is said below, a deep level stays put while those edges move, so its depth changes by that edge's shift.", "The level (+1/−1) takes more than one electron at once (negative U), and there the charge 0 lies 0.15 eV higher by a hydrogen-like estimate.", "At a charge of +1, it has 1 S at 1.36 Å, and one Hg atom has moved 1.0 Å away from it. At a charge of −1, it has 1 Si at 1.49 Å."]}, "run_times": {"this_property": ["Our DFT code, r²SCAN single point (8 atoms, 48 k-points): 9 s on 4 vCPUs (AMD EPYC).", "Our DFT code, HSE06 single point with band energies (8 atoms, 75 k-points, bands at 2 k-points): 3.2 min on 16 vCPUs (Intel Xeon).", "Our DFT code, r²SCAN single point with band energies (8 atoms, 5×5×5 k-mesh, bands at 4 k-points): 17 s on 4 vCPUs (AMD EPYC).", "Our DFT code, r²SCAN DFPT permittivity and Born charges with their ground state (8 atoms, 50 k-points): 2.5 min on 16 vCPUs (AMD EPYC).", "Our DFT code, r²SCAN DFPT Γ-point phonons with their ground state (8 atoms, 50 k-points): 13 min on 16 vCPUs (Intel Xeon).", "pydefect, finite-size charge corrections, 12 runs: 2 to 3 s each on 4 vCPUs (AMD EPYC), summing to 33 s.", "Its runs, timed or not, include those on the perfect crystal, and any on an element, but not those behind its hull of competing phases."]}}